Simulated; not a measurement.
{"material": "amorphous Si₀.₇Al₀.₃O₁.₈₅ on monolayer MoS₂", "family": "amorphous insulators on monolayer channels", "design": {"channel": "MoS2", "host": "Si", "guest": "Al", "share": 0.3, "nitrogen": 0}, "what": "one periodic stack of amorphous Si₀.₇Al₀.₃O₁.₈₅ and monolayer MoS₂, with two interfaces", "formula": "Al14Mo12H8O89S24Si32", "method": "A stack is periodic, with one perfect trigonal prismatic sheet of 12 formula units between the two faces of a film of the insulator. The film was melted and quenched alone by the learned potential PET-MAD, with every mass set to 25 u, and four hydrogens on each face, which extra anions balance (two H₂O in an oxide). Restraints kept it within 21 Å, the anions apart, and each hydrogen on an anion near its face. That potential, with D3's dispersion, laid the sheet on the film and set the stack's height. Then r²SCAN+rVV10 relaxed its atoms for up to about eight steps at Γ, and r²SCAN at one other k-point lined up the sheet and the film's middle by the potentials at their atoms. The insulator's edges are medians over 6 cells of the glass alone, which PET-MAD quenched and r²SCAN relaxed. They are from PBE0 with 1/ε∞ of exact exchange, in one snapshot of PET-MAD's zero-point and 300 K vibrations. The sheet is cut from the 2H crystal, as r²SCAN+rVV10 relaxes that. Its edges are the free sheet's in HSE06, each moved as spin–orbit coupling moves r²SCAN's. The code is our DFT code, but for the crystal, the spin–orbit shifts and the glass's ε∞, which are VASP's.", "check_against_measurements": {"summary": "This method failed its check, against 20 barriers for holes by photoemission on MoS₂ and WS₂ of one or more layers. A change of insulator was 1.31 eV off (root mean square), where 0.5 was allowed and predicting no change gives 1.28. The values were 1.0 eV off, and the worst, one each of TiO₂ and ZnO, 2.5 eV. Three changes of channel on silica were 0.95 eV off, against 0.57. Six conduction edges by internal photoemission were from 0.4 eV too low to 1.4 eV too high. These figures are from before hydrogen was tethered to the anions in the melt. The channel's gap, which the barrier for electrons subtracts, is unchecked, as are the density, the permittivity and the bonds.", "properties": {}}, "caveats": ["The barriers rest on the dipoles of the film's faces, which the potential and the assumed amount of hydrogen set, and the standard errors leave that out. The potential feels no long-range field, and nothing keeps a film unpolarised. So a stack's barriers are for the film's middle, between faces whose own can differ by 2 eV. An insulator that is grown on a sheet may meet it quite differently, and its screening of the sheet's gap isn't included.", "A stack has a gap if r²SCAN gives it over 0.3 eV at its one k-point. The others are averaged in, and the mean is unsound if they are the majority.", "By our own rule, a cell is partly crystallised if its cations' strongest Bragg peak is over half a perfect crystal's. Glassy ones have 0.15 to 0.4 of it, and some lie between.", "The hybrid's gaps of these glasses can miss those of real films by about 2 eV either way. Silica's is 9.9 eV against a measured 8.9 (Afanas'ev and Stesmans, 2000).", "The quick quench leaves defects in some films, such as molecules of water, or silicon with under four anions."], "against_photoemission": "This very pair wasn't compared. In the check's SiO₂ on monolayer MoS₂, the insulator's conduction edge over the channel's valence edge is 1.41 eV above one group's measured value. In the check's SiO₂ on multilayer MoS₂, the insulator's conduction edge over the channel's valence edge is 0.97 eV above one group's measured value. This design may miss by another amount.", "this_stack": {"electron_barrier_ev": 2.786, "hole_barrier_ev": 4.062, "r2scan_gap_at_one_k_point_ev": 2.126}, "mean_of_all_stacks": {"electron_barrier_ev": 3.076, "hole_barrier_ev": 3.774, "percent_with_a_gap": 93.75}, "partly_crystallised": false, "strongest_bragg_peak_of_the_cations": 0.253, "closest_pair_across_without_hydrogen": {"atoms": "S–O", "angstrom": 3.08}, "hydrogens_on_no_anion": 0, "oxygens_with_two_or_more_hydrogens": 0, "silicons_with_under_four_anions": 0, "quench_ps": 13.8, "structure_from_learned_potential": {"lattice_angstrom": [[11.0, 0.0, 0.0], [-5.5, 9.526, 0.0], [0.0, 0.0, 27.749]], "sites_fractional": [["Mo", 0.1779, 0.6751, 0.0448], ["S", 0.8436, 0.3417, 0.9888], ["S", 0.8438, 0.3421, 0.1008], ["Mo", 0.3443, 0.0081, 0.0449], ["S", 0.0106, 0.675, 0.9894], ["S", 0.0107, 0.6748, 0.1007], ["Mo", 0.1766, 0.1754, 0.0444], ["S", 0.8445, 0.8431, 0.9893], ["S", 0.8437, 0.8426, 0.1012], ["Mo", 0.3442, 0.5094, 0.044], ["S", 0.0099, 0.1752, 0.9886], ["S", 0.011, 0.176, 0.101], ["Mo", 0.511, 0.8421, 0.045], ["S", 0.1769, 0.5089, 0.9884], ["S", 0.1782, 0.5089, 0.1006], ["Mo", 0.5118, 0.3421, 0.0439], ["S", 0.1778, 0.0092, 0.9893], ["S", 0.1778, 0.0099, 0.1009], ["Mo", 0.6778, 0.676, 0.0449], ["S", 0.3437, 0.3417, 0.9879], ["S", 0.3455, 0.3427, 0.0989], ["Mo", 0.8441, 0.0091, 0.0451], ["S", 0.5123, 0.6767, 0.9887], ["S", 0.5103, 0.675, 0.1006], ["Mo", 0.6773, 0.1749, 0.0448], ["S", 0.3442, 0.8417, 0.9889], ["S", 0.3441, 0.8417, 0.1009], ["Mo", 0.8437, 0.5082, 0.0448], ["S", 0.5108, 0.1742, 0.9885], ["S", 0.5111, 0.1758, 0.1006], ["Mo", 0.0105, 0.8422, 0.0452], ["S", 0.6785, 0.5102, 0.9885], ["S", 0.6776, 0.509, 0.1003], ["Mo", 0.0108, 0.3421, 0.0448], ["S", 0.6779, 0.0087, 0.989], ["S", 0.6773, 0.0091, 0.1009], ["O", 0.8664, 0.8252, 0.8758], ["Si", 0.362, 0.8352, 0.2977], ["O", 0.2984, 0.2823, 0.4252], ["O", 0.1496, 0.7639, 0.7874], ["Si", 0.194, 0.543, 0.4908], ["O", 0.0658, 0.9427, 0.6361], ["Si", 0.1976, 0.4764, 0.6011], ["O", 0.5731, 0.0059, 0.7169], ["O", 0.6674, 0.8617, 0.671], ["Si", 0.726, 0.7961, 0.6311], ["O", 0.4934, 0.9703, 0.322], ["O", 0.3529, 0.996, 0.5367], ["O", 0.6215, 0.8313, 0.5114], ["O", 0.0593, 0.5062, 0.4604], ["Si", 0.7109, 0.006, 0.6989], ["Al", 0.3807, 0.0535, 0.5951], ["Si", 0.1915, 0.3437, 0.4185], ["O", 0.3303, 0.2685, 0.5262], ["O", 0.4242, 0.5188, 0.7936], ["Si", 0.2394, 0.7058, 0.7599], ["O", 0.8666, 0.4219, 0.7904], ["Si", 0.9177, 0.1729, 0.3011], ["Si", 0.2055, 0.3131, 0.2512], ["Si", 0.864, 0.1508, 0.4357], ["O", 0.9698, 0.2958, 0.7231], ["O", 0.2613, 0.4573, 0.2815], ["O", 0.8856, 0.5873, 0.5675], ["O", 0.7819, 0.3879, 0.5021], ["Al", 0.489, 0.765, 0.4629], ["O", 0.797, 0.3265, 0.6034], ["Si", 0.498, 0.4268, 0.8043], ["O", 0.0572, 0.9336, 0.808], ["O", 0.7636, 0.1218, 0.2805], ["Si", 0.6097, 0.6524, 0.3733], ["Si", 0.0058, 0.1694, 0.7393], ["Si", 0.4698, 0.6759, 0.8147], ["Al", 0.3435, 0.1635, 0.3997], ["Al", 0.912, 0.336, 0.6601], ["O", 0.9296, 0.057, 0.3351], ["O", 0.2232, 0.3509, 0.194], ["O", 0.5465, 0.6864, 0.4214], ["O", 0.5024, 0.2554, 0.3752], ["O", 0.6392, 0.0579, 0.5681], ["O", 0.4883, 0.3556, 0.1992], ["O", 0.6564, 0.5312, 0.3743], ["Si", 0.9983, 0.969, 0.586], ["O", 0.6073, 0.3529, 0.5579], ["O", 0.1083, 0.157, 0.7011], ["O", 0.4217, 0.6497, 0.8713], ["O", 0.3578, 0.278, 0.8251], ["Al", 0.0034, 0.6087, 0.4306], ["O", 0.774, 0.1425, 0.6564], ["Si", 0.8724, 0.939, 0.377], ["O", 0.8924, 0.4543, 0.6975], ["O", 0.1235, 0.763, 0.4004], ["O", 0.9024, 0.4976, 0.3846], ["O", 0.2251, 0.0355, 0.3606], ["O", 0.0036, 0.861, 0.5479], ["O", 0.0739, 0.6904, 0.6442], ["Si", 0.409, 0.0203, 0.4823], ["O", 0.2345, 0.4508, 0.3748], ["Al", 0.612, 0.1271, 0.2943], ["O", 0.4157, 0.8098, 0.2453], ["Si", 0.853, 0.3467, 0.3642], ["Al", 0.7513, 0.7158, 0.8335], ["O", 0.5829, 0.391, 0.7648], ["Si", 0.2552, 0.245, 0.5765], ["O", 0.5578, 0.4071, 0.2926], ["O", 0.8414, 0.0393, 0.7337], ["O", 0.5608, 0.427, 0.4684], ["O", 0.3802, 0.7347, 0.7871], ["O", 0.9488, 0.6821, 0.4756], ["O", 0.2837, 0.3912, 0.6006], ["O", 0.0672, 0.2057, 0.7922], ["Al", 0.4255, 0.9961, 0.6889], ["O", 0.9923, 0.9159, 0.4044], ["Si", 0.78, 0.4232, 0.5595], ["Al", 0.7523, 0.4865, 0.7905], ["Si", 0.6125, 0.3381, 0.4968], ["Si", 0.0334, 0.93, 0.8671], ["O", 0.1652, 0.5088, 0.5476], ["O", 0.3366, 0.8995, 0.631], ["Al", 0.6641, 0.0095, 0.5115], ["Al", 0.1594, 0.2391, 0.8458], ["Si", 0.2343, 0.7371, 0.6494], ["O", 0.2438, 0.4304, 0.4701], ["O", 0.4864, 0.5985, 0.3336], ["O", 0.3178, 0.0586, 0.7063], ["O", 0.7513, 0.7918, 0.3562], ["O", 0.8003, 0.9892, 0.4178], ["Si", 0.4638, 0.2857, 0.2533], ["Al", 0.1984, 0.0832, 0.6743], ["O", 0.2257, 0.8539, 0.2903], ["O", 0.8006, 0.7132, 0.6511], ["Si", 0.6102, 0.3874, 0.3448], ["O", 0.7939, 0.2262, 0.4059], ["O", 0.5956, 0.7008, 0.5961], ["O", 0.0396, 0.2133, 0.2611], ["O", 0.3173, 0.6967, 0.479], ["O", 0.5327, 0.181, 0.4772], ["O", 0.0562, 0.3766, 0.6285], ["O", 0.1912, 0.3772, 0.8808], ["Al", 0.3994, 0.4092, 0.4853], ["O", 0.8235, 0.1372, 0.4914], ["O", 0.2993, 0.2386, 0.2638], ["O", 0.031, 0.2278, 0.4239], ["O", 0.4646, 0.5707, 0.5166], ["O", 0.9579, 0.3174, 0.3315], ["O", 0.1308, 0.541, 0.7527], ["Si", 0.0273, 0.8016, 0.7755], ["Si", 0.6074, 0.6899, 0.5383], ["O", 0.279, 0.6279, 0.6296], ["O", 0.6374, 0.767, 0.8102], ["Si", 0.8999, 0.7044, 0.5259], ["O", 0.6426, 0.5217, 0.839], ["Si", 0.1369, 0.9107, 0.398], ["Si", 0.6771, 0.1572, 0.6126], ["O", 0.5127, 0.1713, 0.2566], ["O", 0.0868, 0.1319, 0.5718], ["O", 0.0981, 0.091, 0.8813], ["Al", 0.9748, 0.7656, 0.6621], ["O", 0.7147, 0.3164, 0.3296], ["O", 0.2904, 0.0114, 0.4426], ["O", 0.3083, 0.69, 0.3293], ["O", 0.5328, 0.1347, 0.6357], ["O", 0.5099, 0.9488, 0.4709], ["O", 0.3041, 0.1588, 0.6151], ["O", 0.2933, 0.7827, 0.7067], ["O", 0.1222, 0.8615, 0.89], ["O", 0.8621, 0.6757, 0.792], ["Si", 0.3228, 0.552, 0.3292], ["O", 0.0194, 0.8255, 0.7201], ["Si", 0.9642, 0.4338, 0.7454], ["O", 0.7443, 0.6833, 0.5241], ["O", 0.8393, 0.9298, 0.5981], ["H", 0.3157, 0.3741, 0.183], ["H", 0.2349, 0.94, 0.3029], ["H", 0.3423, 0.7494, 0.2235], ["H", 0.5753, 0.3816, 0.1832], ["H", 0.3554, 0.1935, 0.8138], ["H", 0.4607, 0.7266, 0.8937], ["H", 0.2609, 0.4748, 0.8786], ["H", 0.0775, 0.7905, 0.9144]]}, "structure_after_r2scan": {"lattice_angstrom": [[11.0, 0.0, 0.0], [-5.5, 9.526, 0.0], [0.0, 0.0, 27.749]], "sites_fractional": [["Mo", 0.2272, 0.7336, 0.0419], ["S", 0.8935, 0.4007, 0.985], ["S", 0.8928, 0.3998, 0.0977], ["Mo", 0.3928, 0.0671, 0.0417], ["S", 0.0597, 0.7332, 0.9866], ["S", 0.0597, 0.7332, 0.0981], ["Mo", 0.2259, 0.2339, 0.0413], ["S", 0.895, 0.9019, 0.9858], ["S", 0.8928, 0.9007, 0.098], ["Mo", 0.393, 0.5675, 0.0407], ["S", 0.0591, 0.2339, 0.985], ["S", 0.0592, 0.2335, 0.0976], ["Mo", 0.56, 0.9012, 0.0413], ["S", 0.2258, 0.5674, 0.985], ["S", 0.2272, 0.5666, 0.0978], ["Mo", 0.5599, 0.4009, 0.0407], ["S", 0.2266, 0.0674, 0.9856], ["S", 0.2272, 0.0688, 0.0983], ["Mo", 0.7273, 0.7342, 0.0413], ["S", 0.3924, 0.4002, 0.9844], ["S", 0.3937, 0.4017, 0.0966], ["Mo", 0.8932, 0.0675, 0.0415], ["S", 0.5609, 0.7351, 0.9849], ["S", 0.5597, 0.7338, 0.0972], ["Mo", 0.7269, 0.2338, 0.0411], ["S", 0.3926, 0.9004, 0.9853], ["S", 0.3938, 0.9008, 0.098], ["Mo", 0.8923, 0.5662, 0.0416], ["S", 0.5593, 0.2331, 0.9849], ["S", 0.5609, 0.2347, 0.0971], ["Mo", 0.0605, 0.9015, 0.0421], ["S", 0.7273, 0.5678, 0.9848], ["S", 0.7256, 0.5667, 0.0976], ["Mo", 0.0599, 0.4004, 0.0414], ["S", 0.7269, 0.0672, 0.9849], ["S", 0.7264, 0.0675, 0.0977], ["O", 0.864, 0.8183, 0.877], ["Si", 0.3548, 0.8185, 0.3003], ["O", 0.2815, 0.2614, 0.4257], ["O", 0.1383, 0.7521, 0.789], ["Si", 0.1848, 0.5296, 0.4906], ["O", 0.0516, 0.9246, 0.6362], ["Si", 0.1853, 0.4605, 0.6013], ["O", 0.5598, 0.991, 0.7173], ["O", 0.6565, 0.8481, 0.6719], ["Si", 0.7128, 0.7821, 0.6311], ["O", 0.4829, 0.9537, 0.3261], ["O", 0.3367, 0.9757, 0.5369], ["O", 0.6052, 0.8138, 0.5107], ["O", 0.047, 0.4919, 0.462], ["Si", 0.6983, 0.9925, 0.6992], ["Al", 0.3649, 0.0329, 0.5955], ["Si", 0.1773, 0.3255, 0.4187], ["O", 0.3156, 0.2512, 0.5262], ["O", 0.4177, 0.5076, 0.7949], ["Si", 0.2267, 0.6919, 0.7616], ["O", 0.8547, 0.4071, 0.7904], ["Si", 0.9065, 0.1579, 0.3024], ["Si", 0.1948, 0.2991, 0.2519], ["Si", 0.8491, 0.1335, 0.4368], ["O", 0.9589, 0.2847, 0.7212], ["O", 0.2495, 0.4452, 0.2812], ["O", 0.8708, 0.5713, 0.568], ["O", 0.7657, 0.3705, 0.5026], ["Al", 0.4788, 0.7542, 0.4605], ["O", 0.7801, 0.31, 0.6032], ["Si", 0.4891, 0.4169, 0.8103], ["O", 0.0403, 0.9229, 0.8059], ["O", 0.7515, 0.1054, 0.2822], ["Si", 0.5984, 0.6358, 0.3732], ["Si", 0.9948, 0.1582, 0.7372], ["Si", 0.459, 0.6626, 0.8175], ["Al", 0.3277, 0.1457, 0.3988], ["Al", 0.8983, 0.3221, 0.6593], ["O", 0.9189, 0.043, 0.3369], ["O", 0.213, 0.3344, 0.1946], ["O", 0.535, 0.6696, 0.4213], ["O", 0.4863, 0.2392, 0.3744], ["O", 0.6228, 0.0404, 0.5687], ["O", 0.4725, 0.3278, 0.1993], ["O", 0.6448, 0.5147, 0.3741], ["Si", 0.9846, 0.9526, 0.5864], ["O", 0.5917, 0.3406, 0.5581], ["O", 0.0917, 0.1416, 0.6976], ["O", 0.4111, 0.6375, 0.8739], ["O", 0.3493, 0.2832, 0.8377], ["Al", 0.9892, 0.5919, 0.4315], ["O", 0.7595, 0.1278, 0.6564], ["Si", 0.8601, 0.923, 0.3783], ["O", 0.8775, 0.4397, 0.6966], ["O", 0.1084, 0.7452, 0.4008], ["O", 0.8874, 0.4789, 0.3862], ["O", 0.2098, 0.0149, 0.3605], ["O", 0.989, 0.845, 0.548], ["O", 0.0628, 0.6748, 0.6445], ["Si", 0.3937, 0.0036, 0.4825], ["O", 0.2224, 0.4309, 0.3745], ["Al", 0.5993, 0.1093, 0.2969], ["O", 0.4161, 0.7928, 0.2497], ["Si", 0.8389, 0.3288, 0.3653], ["Al", 0.744, 0.7068, 0.8363], ["O", 0.5695, 0.3722, 0.7719], ["Si", 0.2417, 0.2281, 0.5766], ["O", 0.5484, 0.3915, 0.2919], ["O", 0.8292, 0.0291, 0.7342], ["O", 0.5464, 0.4114, 0.4677], ["O", 0.3657, 0.7167, 0.7892], ["O", 0.9333, 0.6653, 0.476], ["O", 0.2693, 0.3731, 0.6015], ["O", 0.0618, 0.198, 0.7889], ["Al", 0.4112, 0.9791, 0.6897], ["O", 0.9798, 0.9013, 0.4063], ["Si", 0.7638, 0.4075, 0.5598], ["Al", 0.7417, 0.4723, 0.7949], ["Si", 0.5969, 0.3229, 0.4971], ["Si", 0.0274, 0.9305, 0.8653], ["O", 0.1622, 0.5008, 0.5478], ["O", 0.3259, 0.8808, 0.6314], ["Al", 0.6488, 0.9922, 0.5122], ["Al", 0.145, 0.2407, 0.8439], ["Si", 0.2224, 0.7198, 0.651], ["O", 0.2324, 0.4157, 0.4696], ["O", 0.475, 0.5818, 0.3335], ["O", 0.3007, 0.0392, 0.7051], ["O", 0.7406, 0.776, 0.3566], ["O", 0.7865, 0.9716, 0.4191], ["Si", 0.4502, 0.2659, 0.2543], ["Al", 0.1844, 0.0672, 0.6736], ["O", 0.2202, 0.8373, 0.2893], ["O", 0.7871, 0.6978, 0.6501], ["Si", 0.5974, 0.3708, 0.3444], ["O", 0.7772, 0.2062, 0.4063], ["O", 0.5809, 0.6894, 0.5964], ["O", 0.0291, 0.199, 0.2627], ["O", 0.3076, 0.6822, 0.4773], ["O", 0.5148, 0.165, 0.4783], ["O", 0.0387, 0.36, 0.6258], ["O", 0.157, 0.3864, 0.8684], ["Al", 0.3854, 0.3927, 0.4858], ["O", 0.8083, 0.1205, 0.4925], ["O", 0.2879, 0.2252, 0.2661], ["O", 0.0163, 0.2128, 0.4253], ["O", 0.4492, 0.5498, 0.5187], ["O", 0.9461, 0.3021, 0.333], ["O", 0.1165, 0.5291, 0.7516], ["Si", 0.014, 0.7868, 0.7763], ["Si", 0.5912, 0.6735, 0.5387], ["O", 0.2653, 0.608, 0.6323], ["O", 0.6273, 0.7554, 0.8137], ["Si", 0.8845, 0.6884, 0.5263], ["O", 0.6357, 0.5139, 0.8436], ["Si", 0.1236, 0.8939, 0.3995], ["Si", 0.6615, 0.1411, 0.6129], ["O", 0.4965, 0.1498, 0.2596], ["O", 0.0735, 0.1153, 0.572], ["O", 0.0839, 0.0912, 0.8783], ["Al", 0.9603, 0.7466, 0.662], ["O", 0.7007, 0.2977, 0.3308], ["O", 0.2744, 0.9935, 0.4428], ["O", 0.2966, 0.6735, 0.3325], ["O", 0.5175, 0.1184, 0.636], ["O", 0.4972, 0.9355, 0.4705], ["O", 0.29, 0.1407, 0.6147], ["O", 0.2815, 0.769, 0.7082], ["O", 0.1337, 0.8811, 0.8865], ["O", 0.8512, 0.6611, 0.7951], ["Si", 0.3111, 0.5354, 0.3296], ["O", 0.0008, 0.8002, 0.7206], ["Si", 0.9503, 0.4206, 0.7447], ["O", 0.7292, 0.6678, 0.525], ["O", 0.8264, 0.9166, 0.5985], ["H", 0.3018, 0.3501, 0.1819], ["H", 0.2234, 0.9199, 0.3027], ["H", 0.348, 0.7325, 0.2265], ["H", 0.547, 0.3299, 0.1805], ["H", 0.3591, 0.2084, 0.8523], ["H", 0.4712, 0.6979, 0.8992], ["H", 0.2362, 0.4677, 0.8821], ["H", 0.1037, 0.8134, 0.9123]]}, "definitions": "The barrier for holes is the channel's valence edge less the insulator's, and that for electrons is the insulator's conduction edge less the channel's. By our own rule, the glass's valence edge passes over one filled level for every 20 anions, which in oxides usually puts it 0.2 to 0.7 eV under the highest, and with nitrogen can put it further. Its conduction edge passes over up to as many empty levels that are spread over fewer than ten atoms.", "run_times": ["r²SCAN and HSE06 on the channel in our DFT code, 2 runs (3 to 12 atoms): 8 to 30 s each on 16 vCPUs (AMD EPYC, Intel Xeon).", "melt, quench and vibrations of the glass with PET-MAD, 6 runs (114 atoms): 998 to 3,211 s each on 4 vCPUs (AMD EPYC, Intel Xeon).", "r²SCAN relaxation of the glass in our DFT code, 6 runs (114 atoms): 89 to 119 s each on 16 vCPUs (AMD EPYC).", "levels of the glass in our DFT code, once with HSE06 and twice with dielectric-dependent PBE0, 6 runs (114 atoms): 182 to 553 s each on 16 vCPUs (AMD EPYC).", "melt and quench of the film with PET-MAD, 16 runs (143 atoms): 2,276 to 3,042 s each on 4 vCPUs (AMD EPYC).", "relaxation of the sheet on the film with PET-MAD and D3, 16 runs (179 atoms): 385 to 2,686 s each on 4 vCPUs (AMD EPYC).", "r²SCAN+rVV10 relaxation of the stack in our DFT code, 16 runs (179 atoms): 62 to 176 s each on 16 vCPUs (AMD EPYC, Intel Xeon)."]}